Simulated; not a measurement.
{"formula": "LiZn3F8", "space_group": "Cm", "property": "orbital make-up of the electronic states", "method": {"name": "r²SCAN, with Löwdin's projections of the states", "program": "our DFT code", "known_error": "In our tests on 61 crystals, our DFT code and VASP agreed within 0.05 eV on a centre and 1 point on a share nine times in ten, but another choice of orbitals often changes a share by 10 to 60% of itself, and typically moves a centre by 0.1 eV, or by 0.3 for an early metal's d and 0.7 for a metal's p."}, "notes": ["Our DFT code projects the states on free atoms' orbitals, made orthogonal by Löwdin's method, and our own script averages over energy, so counts and shares are approximate.", "A shell's centre is the mean energy of the middle 80% of its filled states, over all its element's atoms, and its marks are the means around their 10% and 90% points. Its count includes its share of the bonds, so a formally empty shell has one too.", "What a shell has below the lowest energy that is counted, as in the 2s bands of N, O and F, is left out, so its count can be short.", "In our tests against measurement (in arXiv:1505.05245 and arXiv:2007.11150), r²SCAN put the d states of Zn and Cd 1.6 to 3.2 eV too high.", "Energies are from the Fermi level, and states are counted down to −12 eV, or −17 for Zn 3d. A shell may have gaps between its marks, so its centre is a mean and needn't be a level. Weight in a distant band can pull a mark far out, and the centre too.", "Densities of states are of both spins, and are converged to about 5%, except beside narrow peaks and in dips. Those at the Fermi level are averaged over about 0.1 eV, so beside a steep edge they take in its tail.", "The rest of the states lies in shells that aren't named, such as most elements' outer s, or in no orbital, as between the atoms. Most metals' empty p shells aren't projected on, so their neighbours' counts and shares take in part of that weight.", "The remaining notes are on the crystal's structure and ground state.", "Without a U, r²SCAN can turn an insulating oxide or halide with moments into a metal.", "r²SCAN can give a metal moments that are too large, or that the real one lacks, and can choose the wrong order."], "caution": "The crystal's structure or ground state is in some doubt; see the notes after the results.", "structure": {"cell": {"a": 12.945, "b": 3.867, "c": 6.501, "beta": 108.39}, "sites": [["Li", "2a", 0, 0, 0], ["Zn", "2a", 0.0858, 0, 0.5873], ["Zn", "2a", 0.2963, 0, 0.9895], ["Zn", "2a", 0.3901, 0, 0.5984], ["F", "2a", 0.05, 0, 0.2926], ["F", "2a", 0.1291, 0, 0.8997], ["F", "2a", 0.2486, 0, 0.657], ["F", "2a", 0.3293, 0, 0.2937], ["F", "2a", 0.4455, 0, 0.9226], ["F", "2a", 0.5549, 0, 0.5914], ["F", "2a", 0.8124, 0, 0.9842], ["F", "2a", 0.9234, 0, 0.6206]], "relaxed_in": "r²SCAN", "starting_structure": "a calculated one from the Alexandria database"}, "values": {"filled_shells": {"Zn 3d": {"electrons_per_atom": 9.8, "centre_eV": -3.7, "lower_mark_eV": -5.3, "upper_mark_eV": -1.3}, "F 2p": {"electrons_per_atom": 5.7, "centre_eV": -2.37, "lower_mark_eV": -5.1, "upper_mark_eV": -0.7}}, "states_at_the_fermi_level_per_eV_per_atom": 0.26, "mean_states_per_eV_per_atom_in_ranges_from_the_fermi_level": {"−1.5 to 0 eV": 1.09, "−0.3 to 0 eV": 0.37, "0 to 0.3 eV": 0.2, "0 to 1.5 eV": 0.056}, "shares_at_the_fermi_level_percent": {"F 2p": 64, "Zn 3d": 34, "the rest": 1}, "states_at_the_fermi_level_per_eV_per_atom_of_its_element": {"Zn 3d": 0.35, "F 2p": 0.25}}, "ground_state": {"method": "r²SCAN", "program": "our DFT code", "energy_above_hull_meV_per_atom": 55, "magnetic_order": "ferromagnetic", "kind_of_order_is_decided_in_this_method": false}, "notes_on_the_results": {"notes": ["Within 1.5 eV of the Fermi level the density of states, per eV and atom and averaged over about 0.1 eV, is highest (1.56) at −0.75 eV. It stays above half of that from −2.48 to −0.48 eV, which reaches beyond those 1.5 eV. Within 1.5 eV of the Fermi level it is lowest (0.000) at the upper end of that range.", "The remaining notes are on the crystal's structure and ground state.", "The magnetic order is undecided, since the lowest states are too close to rank with confidence.", "The ground state's Fermi level lies about 0.4 eV below a gap of about 5.2 eV, with 1 hole between them for every 12 atoms."]}, "run_times": {"this_property": ["Our DFT code, r²SCAN single point with density of states (12 atoms, 600 k-points, 3,564-point k-mesh for the density of states, spin-polarised): 2.1 min on 16 vCPUs (AMD EPYC)."]}}